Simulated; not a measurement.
{"formula": "MgZrCo", "space_group": "Cmcm", "property": "orbital make-up of the electronic states", "method": {"name": "r²SCAN, with Löwdin's projections of the states", "program": "our DFT code", "known_error": "In our tests on 61 crystals, our DFT code and VASP agreed within 0.05 eV on a centre and 1 point on a share nine times in ten, but another choice of orbitals often changes a share by 10 to 60% of itself, and typically moves a centre by 0.1 eV, or by 0.3 for an early metal's d and 0.7 for a metal's p."}, "notes": ["Our DFT code projects the states on free atoms' orbitals, made orthogonal by Löwdin's method, and our own script averages over energy, so counts and shares are approximate.", "A shell's centre is the mean energy of the middle 80% of its filled states, over all its element's atoms, and its marks are the means around their 10% and 90% points. Its count includes its share of the bonds, so a formally empty shell has one too.", "Energies are from the Fermi level, and states are counted down to −12 eV, or −17 for Zr 4d. A shell may have gaps between its marks, so its centre is a mean and needn't be a level. Weight in a distant band can pull a mark far out, and the centre too.", "Densities of states are of both spins, and are converged to about 5%, except beside narrow peaks and in dips. Those at the Fermi level are averaged over about 0.1 eV, so beside a steep edge they take in its tail.", "The rest of the states lies in shells that aren't named, such as most elements' outer s, or in no orbital, as between the atoms. Most metals' empty p shells aren't projected on, so their neighbours' counts and shares take in part of that weight.", "The remaining notes are on the crystal's structure and ground state.", "r²SCAN puts the magnetic metals Cr, Fe and Co too low in energy beside many of their compounds, so one that has been made can seem unstable, most of all where that element is among its competing phases.", "r²SCAN can give a metal moments that are too large, or that the real one lacks, and can choose the wrong order."], "caution": "The crystal's structure or ground state is in some doubt; see the notes after the results.", "values": {"filled_shells": {"Zr 4d": {"electrons_per_atom": 3.3, "centre_eV": -2.03, "lower_mark_eV": -3.8, "upper_mark_eV": -0.4}, "Co 3d": {"electrons_per_atom": 7.9, "centre_eV": -1.83, "lower_mark_eV": -3.1, "upper_mark_eV": -0.7}}, "states_at_the_fermi_level_per_eV_per_atom": 0.62, "mean_states_per_eV_per_atom_in_ranges_from_the_fermi_level": {"−1.5 to 0 eV": 1.19, "−0.3 to 0 eV": 0.73, "0 to 0.3 eV": 0.52, "0 to 1.5 eV": 0.62}, "shares_at_the_fermi_level_percent": {"Zr 4d": 41, "Co 3d": 27, "the rest": 32}, "states_at_the_fermi_level_per_eV_per_atom_of_its_element": {"Zr 4d": 0.76, "Co 3d": 0.51}}, "structure": {"cell": {"a": 3.169, "b": 17.145, "c": 4.101}, "sites": [["Mg", "4c", 0, 0.2001, 0.25], ["Zr", "4c", 0, 0.4217, 0.25], ["Co", "4c", 0, 0.0488, 0.25]], "relaxed_in": "r²SCAN", "starting_structure": "a calculated one from the Alexandria database"}, "ground_state": {"method": "r²SCAN", "program": "our DFT code", "energy_above_hull_meV_per_atom": 83, "magnetic_order": "antiferromagnetic"}, "notes_on_the_results": {"notes": ["Within 1.5 eV of the Fermi level the density of states, per eV and atom and averaged over about 0.1 eV, is highest (1.68) at −1.45 eV. Within 1.5 eV of the Fermi level it is lowest (0.36) at +0.70 eV.", "The remaining notes are on the crystal's structure and ground state.", "Against the structure on which the magnetic orders were first compared, the lowest one's relaxation strains the crystal by up to 3.4% and shifts atoms by up to 0.10 Å."]}, "run_times": {"this_property": ["Our DFT code, r²SCAN single point with density of states (12 atoms, 297 k-points, 1,344-point k-mesh for the density of states, spin-polarised): 53 s on 16 vCPUs (AMD EPYC)."]}}